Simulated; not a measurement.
{"formula": "CrN", "space_group": "P6_3/mmc", "property": "magnetic moments under pressure", "method": {"name": "r²SCAN, from cells of slightly less and more volume with the shape and atoms relaxed, at 0 K", "program": "dft", "known_error": "In our tests of r²SCAN on three strongly magnetic metals, the net moment's fall with pressure was within 12% of the measured one in two of them, but three times too small in YFe₂, and in 29 crystals whose d ln m/d ln V was 1 or more, another meta-GGA found no magnetic order in half, and typically differed by a factor of two in the rest."}, "notes": ["r²SCAN can give V, Cr or Mn moments that are too large, or that the real metal lacks, and may then make it far too soft. In one test, on ten metals in which a third or more of the atoms were of those elements and had at least 1 μB, three bulk moduli were 24 to 43% below the measured ones, and the rest within 18%.", "The remaining notes are on the crystal's structure and ground state.", "r²SCAN can give a metal moments that are too large, or that the real one lacks, and can choose the wrong order."], "caution": "The crystal's structure or ground state is in some doubt; see the notes after the results.", "structure": {"cell": {"a": 2.819, "c": 10.211}, "sites": [["Cr", "2a", 0, 0, 0], ["Cr", "2b", 0, 0, 0.25], ["N", "4f", "1/3", "2/3", 0.1231]], "relaxed_in": "r²SCAN", "starting_structure": "a guess, made by putting other elements into another crystal's structure, and relaxing or resizing it with learned potentials"}, "values": {"log_moment_slope_with_log_volume": 1.05, "hydrostatic_bulk_modulus_GPa": 248}, "measured": ["Measured on CrN (Pnma): bulk modulus 243 GPa (zero-pressure modulus from compression).", "Measured on CrN (Pnma): bulk modulus 262 GPa (powder, 295 K, synchrotron XRD in a diamond-anvil cell)."], "ground_state": {"method": "r²SCAN", "program": "dft", "energy_above_hull_meV_per_atom": 223, "magnetic_order": "antiferromagnetic"}, "notes_on_the_results": {"notes": ["With 2% less and more volume (steps of 0.02 in ln V), and the shape and atoms relaxed, in the same magnetic order, the pressure changes by +5.13 and −4.77 GPa, which is a bulk modulus of 248 GPa. Each 1% of volume changes a by 0.38% and c by 0.23%.", "The integral of the spin density's size, which is 1.27 μB per atom, changes by −2.17% when squeezed and by +2.04% when stretched, so d ln m/d ln V is 1.05.", "The remaining notes are on the crystal's structure and ground state.", "The crystal lies 223 meV per atom above another structure of this formula, a measured one (COD 9016422) in space group Fm-3m.", "In its magnetic order, a distortion strains the crystal by up to 2.6% and shifts atoms by up to 0.04 Å, which is averaged out in the structure that is given.", "The ground state's bands, in r²SCAN, touch or overlap only slightly, and that functional can close a real gap."]}, "run_times": {"this_property": ["r²SCAN relaxation in a fixed cell, 6 runs (16 atoms, 648 k-points, spin-polarised): from 15 s (1 step) to 24 s (4 steps) on 16 vCPUs (AMD EPYC), summing to 1.9 min."]}}